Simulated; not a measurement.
{"material": "amorphous SiO₂/largely crystalline HfO₂ with an oxide layer of 50% Nb and 50% Y", "family": "dipole layers between amorphous silica and largely crystalline hafnia", "design": {"dopant": "Nb", "codopant": "Y", "share": 50}, "added_cations_1e14_per_cm2": {"Nb": 3.63, "Y": 3.63}, "method": "Learned potentials made this structure. NEP89 quenched the two films, and PET-MAD relaxed them, and then, with every mass set to 25 u, melted the middle of the stack at 5000 K, held it at 3200 K for 4.5 ps, cooled it to 1400 K in 9 ps and then to 100 K, and relaxed it. r²SCAN at 500 eV (PAW, Γ point, dipole correction) then relaxed it for up to 12 steps, towards 0.12 eV/Å. Atoms tagged 0 stayed where the potentials put them, and those tagged 2 moved as one body. The undoped stacks' and crystalline oxides' values were calculated beforehand in the DFT code, with the same PAW files. A threshold shift is the vacuum step of a blank, which is the same stack with a layer of HfO₂, less this stack's.", "check_against_measurements": "This method missed its check: for six elements, differences between mean shifts were 0.32 V off, where 0.25 was allowed and predicting no change gives 0.44. That supports a large change's direction, and not its size. The other quantities are unchecked. No measured shift was compared for Nb. Measured with Y alone, in other stacks: −0.14 V for 0.1 nm of its oxide, and −0.22 V for 0.7 nm (Zheng et al., IEEE Transactions on Electron Devices, 2022).", "limits": "There is no silicon channel, gate metal or fixed charge, and the layer was put at the interface by hand. The potentials have no explicit long-range electrostatics. PET-MAD's energies favour large dipoles more than r²SCAN's do, so it probably exaggerates differences between layers. The slab's free faces can set its gap. The melt's height is fixed by an assumed volume for each oxide, which the added thickness mostly repeats.", "note": "This is one small glass. Its step scatters from glass to glass by 0.6 to 1.2 V, depending on the layer, so only the mean of many is a prediction. A state's shares are as the DFT code divides it among the atoms, and another division would give other shares.", "zero_of_the_shifts": "The blank only adds HfO₂ to HfO₂, which should shift nothing, yet its vacuum step lies 0.26 ± 0.05 V from that of the stack with no layer, for an unknown cause. So the zero of these shifts is unsure by about that much, and those from the blank were mostly more negative than the measured ones. This layer's mean shift is negative from the blank and positive from the stack with no layer, so the calculation doesn't show which way it moves a threshold.", "threshold_shift_of_all_cells_V": {"mean": -0.158, "standard_error": 0.061, "cells": 126, "mean_from_the_stack_with_no_layer": 0.104}, "r2SCAN": {"vacuum_step_hafnia_less_silica_eV": -1.532, "slab_gap_eV": 3.622, "highest_filled_state_shares": {"Si": 0.0, "O": 0.95, "Hf": 0.04, "Nb": 0.01, "Y": 0.0}, "lowest_empty_state_shares": {"Si": 0.0, "O": 0.32, "Hf": 0.08, "Nb": 0.59, "Y": 0.01}, "threshold_shift_V": 0.052, "largest_force_left_eV_per_angstrom": 0.106, "dopants": {"Nb": {"effective_coordination_number": 4.57, "oxygen_bond_angstrom": 1.924, "share_of_its_oxygens_on_Si": 0.15, "share_of_its_oxygens_on_Hf": 0.55}, "Y": {"effective_coordination_number": 5.35, "oxygen_bond_angstrom": 2.278, "share_of_its_oxygens_on_Si": 0.14, "share_of_its_oxygens_on_Hf": 0.57}}, "Si_O_Si_bridges": 45, "oxygens_on_one_Si": 6, "O_O_bonds": 0}, "structure_from_the_learned_potentials": {"cell_angstrom": [10.5, 10.5, 30.0], "elements": "Si O Si O O O O O O Si O O Si O O O Si O O O Si O O O Si O O O O O Si O Si Si Si Si Si Si O O O O O Si Si O O O Si O O Si O Si Si O O Si O Si O O O O Si O O O O O Si O O Hf O O O O O O O O Hf Hf O Hf O O Hf O O O O O O O O O Hf Hf Hf Hf Hf Hf Hf O Hf O O O O O Hf Hf Hf Hf O O O Hf O O O Hf O O O Hf O O O O O Hf Hf O O O O Hf O Hf O O Nb O O Y O O O Y Y O Y O O O Nb O O O Nb O O O Nb O", "tags": "001010011000010001111111000001010000111000110110110101100110010001101110211221221112112121212112221212111221111211212211222211222212122112121221111111111111111111111111", "positions_angstrom": [[4.132, 8.754, 6.159], [2.688, 8.373, 5.457], [9.922, 8.022, 13.037], [7.721, 10.191, 6.52], [8.29, 7.884, 12.791], [3.812, 10.216, 6.767], [1.936, 1.716, 6.277], [5.825, 1.614, 10.275], [5.436, 9.492, 10.823], [5.612, 3.394, 6.871], [0.353, 2.418, 8.367], [10.269, 0.332, 6.873], [8.254, 7.881, 8.694], [9.401, 2.775, 10.551], [8.756, 3.938, 8.129], [3.432, 5.638, 8.577], [9.342, 2.672, 8.961], [1.392, 2.056, 10.712], [3.916, 8.192, 12.728], [5.921, 4.232, 10.96], [4.611, 8.16, 11.301], [7.447, 2.879, 12.57], [8.232, 0.497, 13.359], [1.544, 6.121, 10.231], [0.407, 1.832, 6.829], [3.043, 1.366, 8.547], [9.001, 9.326, 8.677], [4.945, 4.82, 6.448], [0.233, 7.231, 5.779], [3.517, 0.706, 11.09], [9.237, 6.753, 6.217], [3.585, 7.784, 10.075], [8.638, 3.799, 6.503], [2.546, 6.866, 9.202], [3.883, 5.871, 7.022], [1.753, 7.31, 6.304], [1.209, 5.75, 11.793], [7.011, 1.528, 13.348], [3.697, 3.186, 10.229], [9.83, 2.774, 6.002], [2.514, 5.866, 6.127], [5.71, 3.415, 8.475], [10.465, 1.795, 12.858], [0.197, 2.743, 11.549], [7.04, 8.724, 6.301], [5.566, 4.453, 13.651], [2.395, 5.685, 12.858], [8.46, 1.379, 8.483], [5.298, 3.134, 9.984], [10.327, 9.576, 12.819], [4.424, 7.41, 7.047], [7.486, 6.973, 11.671], [5.634, 8.903, 5.497], [6.629, 4.266, 12.416], [9.841, 0.452, 13.558], [9.16, 6.843, 7.84], [8.917, 5.226, 5.789], [2.845, 1.814, 10.105], [8.051, 7.311, 10.187], [3.354, 1.25, 6.978], [6.888, 8.104, 7.823], [0.121, 6.935, 12.101], [7.098, 3.296, 6.206], [4.581, 2.198, 6.467], [8.854, 0.055, 7.633], [3.402, 2.132, 14.801], [5.692, 0.819, 12.722], [1.863, 7.658, 7.924], [7.711, 5.479, 12.28], [5.863, 7.093, 11.603], [5.122, 0.511, 11.24], [8.114, 7.74, 5.554], [9.106, 1.601, 24.489], [9.13, 3.375, 20.417], [7.951, 5.178, 20.832], [6.296, 1.598, 24.539], [9.106, 5.103, 24.486], [7.4, 4.735, 16.954], [1.366, 3.35, 22.727], [3.862, 8.599, 24.49], [7.978, 8.592, 20.874], [0.258, 6.859, 18.962], [3.971, 6.039, 17.127], [10.401, 10.348, 24.115], [10.452, 5.035, 20.696], [4.035, 3.485, 20.334], [3.857, 1.606, 24.485], [5.315, 5.139, 20.75], [7.734, 1.6, 23.016], [8.584, 1.716, 17.16], [3.898, 6.849, 22.53], [1.273, 1.764, 17.325], [9.112, 8.601, 24.489], [8.075, 1.556, 20.904], [2.651, 7.008, 15.682], [3.854, 5.103, 24.49], [6.296, 5.099, 24.54], [3.891, 3.356, 22.53], [6.6, 5.182, 19.13], [5.151, 6.85, 24.115], [9.518, 10.278, 16.932], [2.485, 5.101, 23.014], [4.171, 10.42, 20.371], [9.335, 6.829, 20.424], [4.11, 6.889, 20.431], [6.617, 3.35, 22.726], [10.403, 6.85, 24.111], [2.348, 3.279, 19.116], [2.656, 10.348, 18.963], [2.752, 1.539, 20.867], [2.729, 8.554, 20.818], [9.143, 3.349, 22.532], [1.344, 5.139, 19.185], [1.365, 8.598, 19.199], [7.733, 5.1, 23.015], [6.676, 8.608, 19.275], [9.146, 10.348, 22.531], [1.047, 5.1, 24.537], [7.571, 3.378, 19.075], [9.295, 10.415, 20.429], [1.046, 1.599, 24.543], [6.303, 8.601, 24.541], [6.62, 10.349, 22.723], [5.146, 3.35, 24.113], [5.407, 6.992, 18.698], [5.419, 10.092, 18.745], [6.622, 6.851, 22.729], [5.154, 10.348, 24.114], [1.37, 10.35, 22.727], [3.896, 10.347, 22.532], [10.478, 8.651, 20.657], [9.146, 6.851, 22.529], [9.694, 5.99, 16.496], [2.489, 8.601, 23.016], [2.482, 1.6, 23.016], [5.143, 1.805, 20.124], [2.715, 5.213, 20.806], [1.372, 6.852, 22.721], [0.649, 8.615, 17.084], [10.397, 3.349, 24.116], [8.067, 10.175, 18.837], [7.738, 8.6, 23.017], [1.053, 8.598, 24.538], [5.282, 8.594, 20.753], [0.753, 6.993, 16.143], [7.904, 6.863, 18.824], [4.672, 4.537, 18.468], [7.664, 6.871, 16.24], [10.119, 3.871, 18.517], [5.172, 2.326, 16.986], [3.82, 4.526, 15.735], [6.587, 1.452, 18.43], [1.782, 3.29, 15.863], [5.423, 6.729, 15.929], [4.085, 6.404, 13.912], [2.795, 6.92, 18.773], [6.583, 2.014, 14.817], [0.031, 1.766, 20.304], [4.932, 2.945, 15.296], [10.39, 7.612, 14.562], [10.165, 0.345, 15.14], [8.21, 8.911, 16.544], [8.981, 3.611, 17.01], [1.673, 5.215, 17.118], [0.484, 4.281, 11.912], [10.093, 3.498, 15.593], [1.542, 1.456, 19.117], [0.144, 10.346, 18.783]]}, "structure_after_r2SCAN": {"cell_angstrom": [10.5, 10.5, 30.0], "elements": "Si O Si O O O O O O Si O O Si O O O Si O O O Si O O O Si O O O O O Si O Si Si Si Si Si Si O O O O O Si Si O O O Si O O Si O Si Si O O Si O Si O O O O Si O O O O O Si O O Hf O O O O O O O O Hf Hf O Hf O O Hf O O O O O O O O O Hf Hf Hf Hf Hf Hf Hf O Hf O O O O O Hf Hf Hf Hf O O O Hf O O O Hf O O O Hf O O O O O Hf Hf O O O O Hf O Hf O O Nb O O Y O O O Y Y O Y O O O Nb O O O Nb O O O Nb O", "tags": "001010011000010001111111000001010000111000110110110101100110010001101110211221221112112121212112221212111221111211212211222211222212122112121221111111111111111111111111", "positions_angstrom": [[4.132, 8.754, 6.159], [2.688, 8.373, 5.457], [9.827, 8.337, 12.932], [7.721, 10.191, 6.52], [8.191, 8.09, 12.773], [3.812, 10.216, 6.767], [1.936, 1.716, 6.277], [5.805, 1.773, 10.377], [5.394, 9.65, 10.738], [5.612, 3.394, 6.871], [0.353, 2.418, 8.367], [10.269, 0.332, 6.873], [8.254, 7.881, 8.694], [9.345, 2.863, 10.533], [8.756, 3.938, 8.129], [3.432, 5.638, 8.577], [9.342, 2.672, 8.961], [1.372, 2.248, 10.694], [3.632, 8.393, 12.448], [5.834, 4.441, 10.901], [4.541, 8.324, 11.149], [7.237, 3.062, 12.579], [8.104, 0.784, 13.421], [1.659, 6.251, 10.395], [0.407, 1.832, 6.829], [3.043, 1.366, 8.547], [9.001, 9.326, 8.677], [4.945, 4.82, 6.448], [0.233, 7.231, 5.779], [3.464, 0.839, 11.101], [9.237, 6.753, 6.217], [3.673, 7.851, 9.869], [8.638, 3.799, 6.503], [2.546, 6.866, 9.202], [3.883, 5.871, 7.022], [1.753, 7.31, 6.304], [1.094, 5.946, 11.898], [6.811, 1.73, 13.4], [3.66, 3.287, 10.175], [9.83, 2.774, 6.002], [2.514, 5.866, 6.127], [5.71, 3.415, 8.475], [10.39, 2.078, 12.814], [0.157, 2.943, 11.486], [7.04, 8.724, 6.301], [5.447, 4.802, 13.559], [2.076, 5.787, 13.175], [8.46, 1.379, 8.483], [5.264, 3.255, 9.984], [10.141, 9.898, 12.626], [4.424, 7.41, 7.047], [7.406, 7.138, 11.678], [5.634, 8.903, 5.497], [6.521, 4.486, 12.367], [9.724, 0.752, 13.458], [9.16, 6.843, 7.84], [8.917, 5.226, 5.789], [2.809, 1.914, 10.074], [7.992, 7.374, 10.195], [3.354, 1.25, 6.978], [6.888, 8.104, 7.823], [0.047, 7.198, 12.06], [7.098, 3.296, 6.206], [4.581, 2.198, 6.467], [8.854, 0.055, 7.633], [3.241, 2.79, 14.644], [5.591, 0.867, 12.766], [1.863, 7.658, 7.924], [7.652, 5.649, 12.265], [5.783, 7.31, 11.684], [5.064, 0.636, 11.26], [8.114, 7.74, 5.554], [8.898, 2.479, 24.198], [8.968, 4.232, 20.125], [7.758, 6.044, 20.575], [6.089, 2.477, 24.248], [8.899, 5.982, 24.196], [7.247, 5.397, 16.489], [1.159, 4.228, 22.437], [3.654, 9.478, 24.199], [7.777, 9.435, 20.581], [0.099, 7.686, 18.68], [3.824, 6.801, 16.908], [10.193, 11.226, 23.825], [10.253, 5.904, 20.46], [3.857, 4.324, 20.082], [3.649, 2.484, 24.194], [5.133, 6.029, 20.521], [7.526, 2.479, 22.725], [8.505, 2.514, 16.908], [3.69, 7.727, 22.24], [1.22, 2.731, 17.009], [8.904, 9.48, 24.199], [7.868, 2.416, 20.58], [2.492, 7.698, 15.491], [3.646, 5.982, 24.2], [6.088, 5.977, 24.25], [3.684, 4.235, 22.239], [6.41, 6.035, 18.932], [4.943, 7.728, 23.825], [9.298, 10.994, 16.752], [2.277, 5.979, 22.723], [3.994, 11.291, 20.082], [9.146, 7.689, 20.135], [3.914, 7.754, 20.152], [6.409, 4.229, 22.436], [10.196, 7.728, 23.821], [2.177, 4.14, 18.922], [2.498, 11.21, 18.651], [2.566, 2.376, 20.573], [2.542, 9.424, 20.536], [8.935, 4.227, 22.242], [1.143, 5.938, 18.963], [1.205, 9.46, 18.921], [7.526, 5.979, 22.725], [6.498, 9.448, 18.964], [8.938, 11.227, 22.241], [0.839, 5.979, 24.246], [7.421, 4.288, 18.778], [9.144, 11.293, 20.155], [0.838, 2.477, 24.252], [6.095, 9.48, 24.251], [6.412, 11.227, 22.433], [4.938, 4.229, 23.823], [5.221, 7.818, 18.404], [5.279, 10.97, 18.493], [6.414, 7.73, 22.438], [4.946, 11.227, 23.823], [1.162, 11.229, 22.437], [3.688, 11.225, 22.242], [10.285, 9.508, 20.352], [8.938, 7.73, 22.239], [9.523, 6.652, 16.414], [2.281, 9.48, 22.725], [2.275, 2.479, 22.726], [4.988, 2.658, 19.922], [2.526, 6.092, 20.547], [1.165, 7.73, 22.431], [0.499, 9.386, 16.869], [10.189, 4.227, 23.825], [7.923, 10.999, 18.577], [7.53, 9.479, 22.726], [0.845, 9.477, 24.248], [5.097, 9.437, 20.446], [0.63, 7.661, 16.111], [7.724, 7.658, 18.55], [4.506, 5.347, 18.266], [7.542, 7.574, 15.913], [9.974, 4.673, 18.294], [4.966, 3.086, 16.941], [3.707, 5.198, 15.568], [6.509, 2.306, 18.267], [1.642, 4.187, 15.293], [5.281, 7.389, 15.64], [3.981, 6.794, 13.8], [2.617, 7.759, 18.484], [6.272, 2.281, 14.808], [-0.156, 2.614, 20.002], [4.787, 3.516, 15.204], [10.261, 8.101, 14.471], [10.138, 0.745, 15.002], [7.974, 9.608, 16.398], [8.88, 4.439, 16.698], [1.516, 5.942, 16.897], [0.359, 4.496, 11.829], [9.922, 4.288, 15.234], [1.381, 2.327, 18.764], [-0.004, 11.208, 18.495]]}, "run_times": ["melt and quench of 2 cells with the learned potential PET-MAD, 64 runs (168 atoms): 2,430 to 6,181 s each on 4 vCPUs (AMD EPYC, Intel Xeon).", "r²SCAN relaxation, 128 runs (168 atoms): 105 to 1,023 s each on 16 vCPUs (AMD EPYC, Intel Xeon).", "HSE06 single point, 4 runs (168 atoms): 433 to 1,474 s each on 16 vCPUs (AMD EPYC, Intel Xeon)."]}